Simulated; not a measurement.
{"formula": "Zn3(AsO4)2·4H2O", "space_group": "P-1", "property": "quasiparticle band gap", "method": {"name": "G₀W₀ from r²SCAN with the DFT code's correction for the incomplete basis and the self-energy's off-diagonal terms, without phonons or spin–orbit coupling, but for the values that name the coupling", "program": "The DFT code, with the basis correction and the off-diagonal terms from", "known_error": "In our tests on 8 compounds of Zn, G₀W₀ from r²SCAN with the basis correction and the self-energy's diagonal alone missed 4 measured band gaps by 0.3 eV on average (by 11% in the median) and by 0.6 at worst, and was too wide in 3 and too narrow in 1. It lay from 0.13 eV below to 1.20 eV above the 4 measured optical gaps, which excitons can lower, and differed from them by 18% in the median. Spin–orbit coupling was included in those tests. This record also has the off-diagonal terms, which usually narrow the gaps of Zn's oxides. With them and with spin–orbit coupling, in 3 compounds of Zn, G₀W₀ from r²SCAN missed 3 measured band gaps by 0.2 eV on average (by 9% in the median) and by 0.3 at worst, and was too wide in 2 and too narrow in 1."}, "notes": ["For the gap with spin–orbit coupling, each band edge is moved as the coupling moves it in r²SCAN.", "Excitons absorb light below this gap: by some tens of meV in a covalent semiconductor, by up to several tenths of an eV in an oxide, and by 1 to 4 eV where molecular ions or separate groups, such as NO₂⁻ or VO₄³⁻, hold them.", "Coordinates of k are in the reciprocal axes of the conventional cell."], "caution": "Some of these results are doubtful; see the notes after them.", "values": {"band_gap_eV": 6.41, "gap_type": "indirect", "valence_top_at": "zone-boundary point k = (0.5, −0.5, 0)", "conduction_bottom_at": "Γ", "least_direct_gap_eV": 6.48, "least_direct_gap_at": "Γ", "numerical_error_eV": 0.25, "quasiparticle_weight_at_valence_top": 0.79, "quasiparticle_weight_at_conduction_bottom": 0.85, "gap_between_the_same_states_in_r²SCAN_eV": 3.86, "gap_between_the_same_states_with_bare_exchange_eV": 14.4, "band_gap_with_spin_orbit_eV": 6.41, "least_direct_gap_with_spin_orbit_eV": 6.48}, "structure": {"cell": {"a": 5.412, "b": 5.945, "c": 7.604, "alpha": 92.82, "beta": 94.98, "gamma": 90.96}, "sites": [["Zn", "1a", 0, 0, 0], ["Zn", "2i", 0.3133, 0.2407, 0.3979], ["H", "2i", 0.2462, 0.3949, 0.0312], ["H", "2i", 0.2481, 0.7692, 0.7734], ["H", "2i", 0.264, 0.3005, 0.8342], ["H", "2i", 0.3972, 0.7716, 0.9605], ["As", "2i", 0.164, 0.7391, 0.3696], ["O", "2i", 0.1395, 0.3052, 0.6065], ["O", "2i", 0.1894, 0.9732, 0.2486], ["O", "2i", 0.2291, 0.7617, 0.901], ["O", "2i", 0.2778, 0.5147, 0.2622], ["O", "2i", 0.2747, 0.2587, 0.9583], ["O", "2i", 0.33, 0.8031, 0.5645]], "relaxed_in": "r²SCAN", "starting_structure": "a calculated one from the Materials Project"}, "ground_state": {"method": "r²SCAN", "program": "dft", "energy_above_hull_meV_per_atom": 0, "band_gap_eV": 3.82, "magnetic_order": "none"}, "notes_on_the_results": {"notes": ["In r²SCAN the valence-band top is at a point near k = (0.28, 0.17, −0.06), where G₀W₀'s band is too near its own top to tell which is higher.", "On 32 k-points, with the screening and the empty bands cut off at 100 eV, G₀W₀'s gap is an unconverged 6.06 eV between the two states that form the edges with the basis correction, but before the bands mix. Extrapolating the mesh, from 12 and 32 points, changes that by −0.01 eV. The DFT code's own correction for the incomplete basis, taken from two further runs on that finer mesh, one without it and one with it and with the program's own choice of bands and screening cutoff, changes it by +0.46 eV. The self-energy's off-diagonal terms, which let the bands mix, are from one more run on that mesh, and change the gap by −0.09 eV. The numerical error is about ±0.25 eV, mostly from the basis. The basis's share of that error isn't measured for this crystal, but is taken as 40% of the correction, and at least 0.25 eV. That of the mixing isn't estimated, and is left out.", "Where r²SCAN mixes Zn's filled 3d levels into the valence top, the off-diagonal terms can undo part of that and raise the top, though no second code has checked by how much.", "The weights Z, the gaps between the same states and any remark on the bands' order are for the states before they mix.", "The compact d levels of Zn converge very slowly with the basis in GW, so where they form a band edge, the gap rests on the DFT code's correction for that basis, and may be off by a few tenths of an eV. Its accuracy isn't established for Zn, where the error may be larger.", "Spin–orbit coupling changes r²SCAN's gap by under 0.02 eV.", "The quasiparticle equation is linearised, but for the off-diagonal terms' effect, which is the difference between its roots with and without them. The weights Z are from the runs without the basis correction.", "The DFT code gives the quasiparticle levels and their correction for the basis, and our own scripts extrapolate them in k-points and interpolate them onto a denser mesh of k-points."]}, "run_times": {"this_property": ["G₀W₀@r²SCAN quasiparticle energies with their ground state (25 atoms, 12 k-points, 626 bands, 100 eV screening cutoff): 84 s on 4 vCPUs (Intel Xeon).", "G₀W₀@r²SCAN quasiparticle energies with their ground state (25 atoms, 32 k-points, 626 bands, 100 eV screening cutoff): 94 s on 16 vCPUs (Intel Xeon).", "r²SCAN single point with band energies (25 atoms, 40 k-points, bands at 15 k-points): 12 s on 16 vCPUs (Intel Xeon).", "r²SCAN single point with band energies (25 atoms, 40 k-points, bands at 2 k-points): 25 s on 4 vCPUs (Intel Xeon).", "G₀W₀@r²SCAN quasiparticle energies without the basis correction, with their ground state (25 atoms, 32 k-points, 626 bands, 100 eV screening cutoff): 7.5 min on 4 vCPUs (Intel Xeon).", "G₀W₀@r²SCAN quasiparticle energies with the basis correction, with their ground state (25 atoms, 32 k-points, 398 bands, 100 eV screening cutoff): 7.4 min on 4 vCPUs (Intel Xeon).", "G₀W₀@r²SCAN quasiparticle energies with the basis correction and off-diagonal terms, with their ground state (25 atoms, 32 k-points, 398 bands, 100 eV screening cutoff): 2.8 min on 4 vCPUs (Intel Xeon).", "r²SCAN+SOC single point with band energies (25 atoms, 40 k-points, with a search for the band edges over many further k-points): 24 s on 16 vCPUs (Intel Xeon).", "Together these used 1.9 vCPU-hours."]}}